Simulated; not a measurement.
{"formula": "Cu3CdFe4O12", "space_group": "Im-3", "property": "relaxed structure and formation energy", "method": {"name": "r²SCAN+U (U = 3 eV on Cu and 2.5 eV on Fe)", "program": "dft", "known_error": "On oxides, oxysalts and halides of mono- and divalent Cu in our tests, each left out of the fit of its elements' energies, it missed measured formation enthalpies by 0.02 eV per atom on average. Its competing phases and elements may have used one too. Put on one zero, their energies agreed within 0.13 meV per atom in nine of ten, but about one magnetic run in fifty ended in another state."}, "notes": ["A learned potential took the relaxation's first steps, and DFT finished it. No distortion of lower symmetry was looked for, except any that an order of spins or orbitals brings, so the crystal may be unstable against one.", "The hull is built from a list of measured and predicted phases of these elements, in the same method. Most of those were relaxed by a learned potential and then loosely by DFT, which in a few left the potential's cell as it was.", "The energies of the metals with a U, and of O₂, F₂ and Cl₂, each have a shift that is fitted to measured formation enthalpies.", "The states at the Fermi level are averaged over about 0.1 eV.", "The formation energy is relative to Cu's fitted energy, hcp Cd, Fe's fitted energy and O₂'s fitted energy.", "Our list of phases has no other structure of this formula, so none was compared.", "r²SCAN+U can choose the wrong magnetic order, or give one to a crystal that really has none."], "caution": "Some of these results are doubtful; see the notes after them.", "structure": {"cell": {"a": 7.344}, "sites": [["Cu", "6b", 0, 0.5, 0.5], ["Cd", "2a", 0, 0, 0], ["Fe", "8c", 0.25, 0.25, 0.25], ["O", "24g", 0, 0.1698, 0.3131]], "relaxed_in": "r²SCAN+U (U = 3 eV on Cu and 2.5 eV on Fe)", "before_relaxation": {"source": "a calculated one from the Open Quantum Materials Database", "space_group": "Im-3", "cell": {"a": 7.32}, "sites": [["Cu", "6b", 0, 0.5, 0.5], ["Cd", "2a", 0, 0, 0], ["Fe", "8c", 0.25, 0.25, 0.25], ["O", "24g", 0, 0.1705, 0.3136]]}}, "values": {"formation_energy_eV_per_atom": -1.155, "energy_above_hull_meV_per_atom": 74, "band_gap_eV": 0.0, "states_at_fermi_level_per_eV_per_atom": 0.09, "unenhanced_sommerfeld_coefficient_mJ_per_K2_per_mol_of_atoms": 0.22, "density_g_per_cm3": 6.02, "volume_Å3_per_atom": 9.9, "magnetic_order": "ferrimagnetic", "kind_of_order_is_decided_in_this_method": true, "net_moment_μB_per_formula_unit": 9.0, "dimensions_of_bonding": 3, "is_polar": false, "nearest_neighbours_Å": {"Cu–O": 1.85, "Fe–O": 1.98, "Cd–O": 2.62}, "neighbours": {"Cu": "4 O at 1.85 Å [CuO₄ square, angles 85 to 95°]", "Cd": "12 O at 2.62 Å [CdO₁₂ icosahedron]", "Fe": "6 O at 1.98 Å [FeO₆ octahedron]", "O": "1 Cu at 1.85 Å, 2 Fe at 1.98 Å and 1 Cd at 2.62 Å"}, "shortest_distances_of_other_pairs_Å": {"Cu–Fe": 3.18, "Cd–Fe": 3.18, "Cu–Cu": 3.67, "Cu–Cd": 3.67, "Fe–Fe": 3.67}, "lowest_mixture_of_other_formulas": [{"formula": "Fe2O3", "space_group": "R-3c", "share_of_atoms": 0.5, "formation_energy_eV_per_atom": -1.703, "structure_is_from": "the Materials Project"}, {"formula": "Cu2CdO4", "space_group": "I4_1/a", "share_of_atoms": 0.35, "formation_energy_eV_per_atom": -0.848, "structure_is_from": "the Materials Project"}, {"formula": "CuO", "space_group": "C2/c", "share_of_atoms": 0.1, "formation_energy_eV_per_atom": -0.813, "structure_is_from": "the Materials Project"}, {"formula": "O2", "share_of_atoms": 0.05}], "energy_above_that_mixture_meV_per_atom": 74}, "notes_on_the_results": {"notes": ["Through its 4 O, Cu shares edges with 2 Cd, and corners with 8 Fe. Through its 12 O, Cd shares faces with 8 Fe, and edges with 6 Cu. Through its 6 O, Fe shares faces with 2 Cd, and corners with 6 Cu and 6 Fe (Fe–O–Fe 136°).", "In its magnetic order, a distortion strains the crystal by up to 0.4% and shifts atoms by up to 0.02 Å, which is averaged out in the structure that is given. Before that averaging, 3/4 of Fe has 6 O (2 at 1.97, 2 at 1.98 and 2 at 1.99 Å) and 1/4 has 6 O at 2.00 Å.", "Occupations of the d shells' natural orbitals, out of 1 for each spin, with U = 3 eV on Cu and 2.5 eV on Fe: Cu, majority 1.00, 0.99 × 2, 0.98, 0.68 and minority 1.00, 0.99 × 2, 0.98, 0.60; Fe, majority 1.00, 0.99 × 2, 0.97, 0.94 and minority 0.29, 0.27, 0.12, 0.10, 0.09.", "The electrons with a U may settle in several states, and this is the lowest that a search found in this cell.", "It has no gap, as the valence and conduction bands overlap, by at least 0.45 eV.", "The crystal comes out as a metal with its U, which suits insulators: a U favours moments, and an order of charges or orbitals that would open a gap can be missed."]}, "run_times": {"relaxation_and_ground_state": ["r²SCAN+U single point, 7 runs (20 atoms): from 9 s (3×3×3 k-mesh, spin-polarised, light settings) to 21 s (6×6×6 k-mesh, spin-polarised, light settings) on 4 vCPUs, summing to 1.7 min.", "r²SCAN+U single point, 17 runs (spin-polarised): from 13 s (20 atoms, 4×4×4 k-mesh) to 49 s (40 atoms, 108 k-points, light settings) on 16 vCPUs, summing to 7.6 min.", "r²SCAN+U search for the lowest filling of the orbitals, 2 runs (20 atoms, 3×3×3 k-mesh, spin-polarised, light settings): 17 to 29 s each on 4 vCPUs.", "r²SCAN+U relaxation, 3 runs (20 atoms, 6×6×6 k-mesh, spin-polarised, 5 steps): 12 to 73 s each on 16 vCPUs (AMD EPYC), summing to 2.2 min.", "r²SCAN+U single point with band energies, 5 runs (20 atoms, 8×8×8 k-mesh, spin-polarised): from 31 s (bands at 38 k-points) to 71 s (bands at 19 k-points) on 16 vCPUs (AMD EPYC), summing to 4.2 min.", "Together these used 3.9 vCPU-hours."]}}